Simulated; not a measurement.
{"material": "amorphous Sb₃₃Ge₃₁Se₃₆", "nominal_atomic_percent": {"Ge": 31.0, "Sb": 33.0, "Se": 36.0}, "how_its_cells_were_made": "A learned potential (a NEP) cooled 6 melts of about 100 atoms (starting temperature 1200 K) at 0.7 K/ps, under 0.3 GPa, and another, PET-MAD, annealed them. VASP, in r²SCAN+rVV10 without spin, then relaxed each glass's atoms and volume at 0 K. The melts were cooled under a load, which was chosen to bring six trial glasses near their measured densities. So fast a quench leaves more disorder than a real glass has, and the composition may really crystallise or unmix.", "cells": 6, "density": {"method": "The volume that VASP's r²SCAN+rVV10 gave after the learned potential's quench.", "known_error": "It was about 4% under the measured density in 32 chalcogenide glasses and films.", "g_per_cm3": 5.31}, "thermal_conductivity": {"method": "Calculated by the harmonic theory of Allen and Feldman, in r²SCAN+rVV10 without spin, by our plane-wave PAW DFT code. That relaxed each cell's atoms again at its volume, to 0.003 eV/Å, and found its force constants by perturbation theory, at 300 eV and Γ. They were interpolated to 4×4×4 wavevectors, with the long-ranged forces of the Born charges. Those forces are left out in cells 2, 3, 4, 5 and 6, where the filled and empty levels at that k-point, which may be a defect's, lie within 0.5 eV, and the levels there are smeared by 0.05 eV. A mode's diffusivity sums its couplings to the others by the heat flux, and we gave that sum's delta function a Gaussian's standard deviation of 0.37 to 0.4 meV, which is four spacings of the lower half of the modes. The modes have Bose–Einstein statistics, and the structure is frozen at every temperature. Anharmonicity, the long free paths of sound waves, any electrons' heat and a film's interfaces are left out.", "known_error": "It usually reads low, and it failed its check on changes. For about 35 chalcogenide glasses and films at room temperature, it gave a median of about 0.75 of the measured value, and 0.6 to 1.15 for eight in ten. Most bulk selenides read about 0.7, as did Ge₂Sb₂Te₅, the best-measured film, while one laboratory's films and two Te-rich glasses mostly read high. It followed the changes among bulk Ge–Ga–Se glasses, but among like tellurides it did worse than assuming none. Other temperatures are unchecked, and many such glasses soften or crystallise below 600 K.", "numerical_tests": "In tests on about ten chalcogenide cells, another k-point moved the value at 300 K by up to 4%, and the recommended 500 eV by about 1% at most. Leaving out the Born charges' forces lowered it by 2 to 6%. VASP's force constants, with our own sum, gave 7% more in one cell. Twice the atoms moved GeSe₂'s by −1 ± 3%.", "at_300_k_w_per_m_k": 0.169, "its_standard_error_over_the_cells": 0.002, "by_cell_at_300_k_w_per_m_k": {"1": 0.174, "2": 0.166, "3": 0.173, "4": 0.161, "5": 0.17, "6": 0.169}, "thermal_diffusivity_at_300_k_mm2_per_s": 0.121, "by_temperature_w_per_m_k": {"100 K": 0.155, "150 K": 0.163, "200 K": 0.166, "250 K": 0.168, "300 K": 0.169, "400 K": 0.17, "500 K": 0.17, "600 K": 0.17}}, "minimum_thermal_conductivity": {"method": "Cahill and Pohl's formula, for comparison, with the speeds of sound from Voigt's averages of VASP's r²SCAN+rVV10 elastic constants. For those a learned potential proposed how the ions follow a strain.", "known_error": "It reads high. For about 35 chalcogenides, the value at 300 K was a median 1.3 times the measured one, and 1.1 to 2.1 for eight in ten. Such cells' Young's moduli average about 14% under the measured ones, so the speeds are probably a little low.", "longitudinal_and_transverse_speeds_km_per_s": [2.76, 1.55], "at_300_k_w_per_m_k": 0.34, "at_high_temperature_w_per_m_k": 0.35}, "thermodynamics": {"method": "Our harmonic sums over the same r²SCAN+rVV10 modes of our DFT code, at constant volume.", "known_error": "They weren't checked against measurements. They leave out anharmonicity, expansion, the glass transition and the configurational entropy.", "heat_capacity_j_per_g_k": {"100 K": 0.201, "150 K": 0.235, "200 K": 0.25, "250 K": 0.258, "300 K": 0.263, "400 K": 0.267, "500 K": 0.27, "600 K": 0.271}, "vibrational_entropy_at_300_k_j_per_k_and_mole_of_atoms": 42.3, "zero_point_energy_mev_per_atom": 24.1}, "vibrations": {"method": "Our sums over the same harmonic r²SCAN+rVV10 modes and Allen–Feldman diffusivities of our DFT code, with the cells pooled. A participation ratio is 1 where all atoms share a mode's energy equally.", "known_error": "They weren't checked against measurements. In four cells of various glasses, VASP's wavenumbers agreed within about 5 cm⁻¹ (root mean square). So small a cell describes the lowest band poorly, and overstates a localised mode's participation ratio.", "columns": ["per cent of the modes", "their mean diffusivity in mm²/s", "per cent of the conductivity at 300 K", "their mean participation ratio at Γ", "per cent of the infrared intensity at Γ, by the Born charges of cell 1"], "by_wavenumber_per_cm": {"0 to 20": [1.5, 0.651, 8.4, 0.27, 0.8], "20 to 40": [7.6, 0.331, 21.7, 0.46, 3.7], "40 to 60": [12.0, 0.236, 24.3, 0.48, 4.4], "60 to 80": [12.8, 0.176, 19.2, 0.48, 6.5], "80 to 100": [10.8, 0.128, 11.7, 0.42, 10.0], "100 to 120": [7.1, 0.077, 4.6, 0.31, 9.6], "120 to 140": [5.2, 0.048, 2.1, 0.21, 6.8], "140 to 160": [7.7, 0.035, 2.2, 0.19, 8.2], "160 to 180": [7.0, 0.033, 1.9, 0.17, 11.7], "180 to 200": [6.6, 0.029, 1.5, 0.14, 13.2], "200 to 220": [7.2, 0.02, 1.2, 0.13, 11.0], "220 to 240": [4.9, 0.014, 0.5, 0.09, 3.4], "240 to 260": [4.7, 0.01, 0.4, 0.08, 4.4], "260 to 280": [3.2, 0.006, 0.1, 0.05, 2.6], "280 to 300": [1.5, 0.006, 0.1, 0.05, 3.7], "300 to 320": [0.2, 0.0, 0.0, 0.03, 0.2]}}, "run_times": ["r²SCAN+rVV10 relaxation, perturbation theory with a field and Allen–Feldman sums in our DFT code (97 atoms): 975 s on 16 vCPUs (AMD EPYC).", "r²SCAN+rVV10 relaxation, perturbation theory and Allen–Feldman sums in our DFT code, 5 runs (97 to 103 atoms): 879 to 1,373 s each on 16 vCPUs (AMD EPYC)."]}